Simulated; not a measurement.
{"formula": "Ca3Cu3Ga8", "space_group": "Immm", "property": "orbital make-up of the electronic states", "method": {"name": "r²SCAN, with Löwdin's projections of the states", "program": "our DFT code", "known_error": "In our tests on 61 crystals, our DFT code and VASP agreed within 0.05 eV on a centre and 1 point on a share nine times in ten, but another choice of orbitals often changes a share by 10 to 60% of itself, and typically moves a centre by 0.1 eV, or by 0.3 for an early metal's d and 0.7 for a metal's p."}, "notes": ["Our DFT code projects the states on free atoms' orbitals, made orthogonal by Löwdin's method, and our own script averages over energy, so counts and shares are approximate.", "A shell's centre is the mean energy of the middle 80% of its filled states, over all its element's atoms, and its marks are the means around their 10% and 90% points. Its count includes its share of the bonds, so a formally empty shell has one too.", "Energies are from the Fermi level, and states are counted down to −12 eV, or −17 for Ga 4s and Ga 4p. A shell may have gaps between its marks, so its centre is a mean and needn't be a level. Weight in a distant band can pull a mark far out, and the centre too.", "Densities of states are of both spins, and are converged to about 5%, except beside narrow peaks and in dips. Those at the Fermi level are averaged over about 0.1 eV, so beside a steep edge they take in its tail.", "The rest of the states lies in shells that aren't named, such as most elements' outer s, or in no orbital, as between the atoms. Most metals' empty p shells aren't projected on, so their neighbours' counts and shares take in part of that weight.", "The empty d shell of Ca is projected on for the shares, and not for the counts.", "The d shell of Ca is wide enough to take in part of the neighbours' states, so its weight at the Fermi level can be too high."], "values": {"filled_shells": {"Cu 3d": {"electrons_per_atom": 9.7, "centre_eV": -3.3, "lower_mark_eV": -4.1, "upper_mark_eV": -2.4}, "Ga 4s": {"electrons_per_atom": 1.2, "centre_eV": -6.62, "lower_mark_eV": -9.6, "upper_mark_eV": -2.1}, "Ga 4p": {"electrons_per_atom": 2.5, "centre_eV": -3.13, "lower_mark_eV": -7.7, "upper_mark_eV": -0.7}}, "states_at_the_fermi_level_per_eV_per_atom": 0.25, "mean_states_per_eV_per_atom_in_ranges_from_the_fermi_level": {"−1.5 to 0 eV": 0.4, "−0.3 to 0 eV": 0.29, "0 to 0.3 eV": 0.23, "0 to 1.5 eV": 0.28}, "shares_at_the_fermi_level_percent": {"Ga 4p": 53, "Ca 3d": 23, "Ga 4s": 8, "Cu 3d": 6, "the rest": 9}, "states_at_the_fermi_level_per_eV_per_atom_of_its_element": {"Ca 3d": 0.27, "Cu 3d": 0.074, "Ga 4s": 0.037, "Ga 4p": 0.23}}, "structure": {"cell": {"a": 4.216, "b": 9.665, "c": 12.228}, "sites": [["Ca", "2a", 0, 0, 0], ["Ca", "4i", 0, 0, 0.3061], ["Cu", "2d", 0.5, 0, 0.5], ["Cu", "4h", 0, 0.198, 0.5], ["Ga", "8l", 0, 0.2879, 0.1261], ["Ga", "8l", 0, 0.3629, 0.3396]], "relaxed_in": "r²SCAN", "starting_structure": "a calculated one from the Alexandria database"}, "ground_state": {"method": "r²SCAN", "program": "our DFT code", "energy_above_hull_meV_per_atom": 20, "magnetic_order": "none"}, "notes_on_the_results": {"notes": ["Within 1.5 eV of the Fermi level the density of states, per eV and atom and averaged over about 0.1 eV, is highest (0.52) at −1.10 eV. Within 1.5 eV of the Fermi level it is lowest (0.21) at +0.40 eV."]}, "run_times": {"this_property": ["Our DFT code, r²SCAN single point with density of states, 2 runs (14 atoms, 9×9×9 k-mesh, 17×17×17 k-mesh for the density of states): 1.8 to 2.4 min each on 16 vCPUs.", "Of these, the runs added for the analysis of the shells (methods run: r²SCAN) used 38 vCPU-minutes.", "Of these, the runs added for the analysis of the Fermi level (methods run: r²SCAN) used 29 vCPU-minutes.", "A calculation may also rest on runs that weren't added for it."]}}